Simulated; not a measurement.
{"formula": "Na2SrUBr8", "space_group": "P2/m", "property": "refractive index and optical absorption", "method": {"name": "r²SCAN+U by independent particles, moved to HSE06's gap, without excitons, local fields, phonons or spin–orbit coupling", "program": "our DFT code", "known_error": "We have no test on magnets, and in our tests on 54 other crystals with direct gaps over 1.2 eV, it missed the refractive index measured below the gap by 3% on average."}, "notes": ["In a magnet one shift for all transitions is crude, and those within an ion's own shell, which colour many such crystals, are missing. With uranium, spin–orbit coupling could lower the edge by anything from almost nothing to about 1.2 eV, and no value from this spectrum is corrected for that. If p, d or f levels of uranium form a band edge, spin–orbit coupling mixes them, which can brighten a weak or forbidden transition, though not one that parity forbids, and can shrink the spread between polarisations. r²SCAN+U misplaces the f levels of uranium, so the transitions from or to them are unreliable.", "Spin–orbit coupling, which is left out, splits a partly filled f shell, and may change the gap and this spectrum markedly.", "The onsets share the error of HSE06's gap. We have no test on such magnets, and in our tests on four magnetic dioxides of actinides HSE06 missed the measured gap by 0.3 eV on average.", "Coordinates of k are in the reciprocal axes of the conventional cell.", "The remaining notes are on the crystal's structure and ground state.", "The ground state's moments on uranium are the spins alone, without the orbital moments that spin–orbit coupling brings. The real moments on uranium, and their order, may be quite different, or they may vanish.", "In our tests on UO₂, CeO₂ and CeF₃, the gap in r²SCAN+U was about 1 to 3 eV too narrow (against the measured gaps in Chen and Kaltsoyannis, J. Phys. Chem. C 126, 11426, 2022; Lukens et al., Chemical Science, 2023; and Itoh et al., Journal of Luminescence, 2009).", "r²SCAN+U can choose the wrong magnetic order, or give one to a crystal that really has none."], "caution": "The crystal's structure or ground state is in some doubt; see the notes after the results.", "values": {"refractive_index_at_long_wavelengths": 1.75, "electronic_permittivity": 3.05, "refractive_index_at_589_nm": 1.79, "refractive_index_at_589_nm_by_polarisation": {"at 36° from a": 1.76, "along b": 1.79, "at 38° from c": 1.81}, "birefringence_at_long_wavelengths": 0.042, "birefringence_at_589_nm": 0.047, "abbe_number": 23, "onset_of_direct_absorption_at_1_per_μm_eV": 3.0, "onset_above_band_gap_eV": 0.12, "onset_of_direct_absorption_at_10_per_μm_eV": 4.33, "direct_absorption_at_589_nm_per_μm": 0, "efficiency_of_an_ideal_solar_cell_0.5_μm_thick_by_direct_absorption_percent": 3.1}, "structure": {"cell": {"a": 6.744, "b": 8.934, "c": 6.997, "beta": 92.25}, "sites": [["Na", "2i", 0, 0.2376, 0], ["Sr", "1g", 0.5, 0, 0.5], ["U", "1h", 0.5, 0.5, 0.5], ["Br", "2m", 0.233, 0, 0.1594], ["Br", "2n", 0.2452, 0.5, 0.1783], ["Br", "4o", 0.2668, 0.2745, 0.6577]], "relaxed_in": "r²SCAN+U (U = 1 eV on uranium)", "starting_structure": "a calculated one from the Alexandria database"}, "ground_state": {"method": "r²SCAN+U", "program": "our DFT code", "energy_above_hull_meV_per_atom": 44, "magnetic_order": "ferromagnetic", "kind_of_order_is_decided_in_this_method": false}, "repeats": [{"of": "an absorption spectrum", "report": ["Optical spectrum by independent particles, in VASP with r²SCAN+U, on the structure that r²SCAN+U relaxed in our DFT code, without excitons, local fields, phonons or spin–orbit coupling. It takes from our DFT code what the highest bands add to ε₁. VASP's own direct gap at our DFT code's k-point is 1.80 eV, against 1.73 in our DFT code. VASP's spectrum is moved to the first run's gaps in HSE06, which weren't repeated here. VASP's usual k-meshes left some of the spectrum's values unsettled, so they are all from a denser run.", "It gives: Kane energy of the transition across the least direct gap, 0.01 eV; photon energy at which absorption reaches 1 per μm, 3.04 eV; height of the onset of absorption above the band gap, 0.15 eV; absorption coefficient at 589 nm, 0.00 per μm; refractive index at 589 nm, 1.80; birefringence at 589 nm, 0.046; electronic permittivity by independent particles, 3.08; Abbe number, 23.2; long-wave birefringence by independent particles, 0.040; limiting solar efficiency of a film 500 nm thick, 2.8%.", "What follows moves so much on a coarser k-mesh that VASP's result doesn't count as converged, and so it is set aside: spread of the onset of absorption between polarisations, 0.80 eV (0.65 eV on the coarser)."]}], "notes_on_the_results": {"notes": ["Every transition is moved up by 1.23 eV, which makes the least direct gap 2.97 eV, as in HSE06. The band gap in HSE06 is 2.89 eV, and without phonons nothing is absorbed between the two.", "The transition across r²SCAN+U's least direct gap, at a point near k = (0, 0.17, 0), is forbidden or nearly so: its Kane energy 2|p|²/m is under 0.01 eV. The first transition at that point whose mean Kane energy is 1 eV or more lies 2.79 eV higher.", "Some polarisation reaches 1 per μm at 2.98 eV, and each has done so by 3.17 eV. But they don't all reach it at once until 3.76 eV.", "Up to 10 eV, the mean ε₂, smoothed by 0.1 eV, has 5 peaks, of which the lowest in energy and the most prominent are 0.45 at 3.9 eV, 1.4 at 5.6 eV, 3.6 at 7.3 eV and 2.8 at 8.1 eV.", "Sunlight (AM1.5G) offers 2.5 mA/cm² above the band gap of 2.89 eV, of which a film 500 nm thick on a mirror, with no reflection at its front, absorbs 1.3 by direct transitions. With only the radiative loss of a perfect absorber with that gap, a film's efficiency would be 3.1%.", "The remaining notes are on the crystal's structure and ground state.", "The magnetic order is undecided, since the lowest states are too close to rank with confidence.", "The gap depends on the order: in r²SCAN+U and on the same k-points, another state, with opposed spins and no net moment, has a gap that is 0.08 eV wider."]}, "run_times": {"this_property": ["Our DFT code, HSE06 single point with band energies, 2 runs (12 atoms, 3×3×3 k-mesh, bands at 11 k-points, spin-polarised): 9.5 to 9.8 min each on 16 vCPUs (Intel Xeon).", "Our DFT code, PBEsol+U single point, 2 runs (12 atoms, 8 k-points, spin-polarised): 13 s to 2.2 min each on 4 vCPUs (Intel Xeon).", "Our DFT code, PBEsol+U search for the lowest filling of the orbitals (12 atoms, 8 k-points, spin-polarised, light settings): 2.4 min on 4 vCPUs (Intel Xeon).", "Our DFT code, r²SCAN+U single point with independent-particle optics, 2 runs (12 atoms, 108 k-points, spin-polarised): 78 s (1 k-point for the optics, 42 empty bands) and 11 min (89 empty bands, k·p interpolation between the k-points) on 16 vCPUs (Intel Xeon).", "Together these used 8.7 vCPU-hours."]}}